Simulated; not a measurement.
{"step": "Al(CH3CH(CH2)CH3)3* → Al(CH3CH(CH2)CH3)2* + CH3CH(CH2)CH3*", "abbreviations": {"CH3CH(CH2)CH3": "isobutyl, C4H9"}, "face": "Al₃Ti(110)", "about": "Part of a network of reactions for the thermal atomic layer deposition of Al3Ti on itself. The slab was cut from the crystal at rev-vdW-DF2's lattice (a = 3.833, c = 8.610 Å), and is 8.1 Å thick, with its lowest 57% of atoms held and Al outermost. In rev-vdW-DF2 it had the lowest surface energy of 23 endings of 9 low-index faces that aren't polar, each in its smallest cell, at chemical potentials midway between those of the film's equilibria with its two neighbouring solids. In rev-vdW-DF2's tests of this slab with Cl, CO and an adatom, a finer k-mesh than the energies' moved an energy of adsorption by up to 0.03 eV (1.9%), a wider cell (where the site was the same) by 0.007 eV (0.5%), and more held layers by 0.07 eV (4.5%), where the percentages are of those energies' mean size.", "method": "Plane-wave PAW DFT in our DFT code. rev-vdW-DF2 made the structures and vibrations, from starts that learned potentials proposed, and r²SCAN+rVV10, optB88-vdW and RPBE are single points on those structures. optB88-vdW is close kin to rev-vdW-DF2, so their agreement shows little, and RPBE has no dispersion, so it binds large fragments too weakly. A star marks what is adsorbed. Each fragment is alone in its cell on a clean face, where a film that grows is crowded and rough. Energies are electronic, with no zero-point energy unless they say so. The slab is Al88Ti24, with its lowest 64 atoms held, in a cell of 1.87 nm² by 27.5 Å, with a dipole correction. Its k-mesh is 2×2 shifted for structures and 2×2 shifted for energies, which are extrapolated from a Gaussian smearing of 0.2 eV. Each energy had a search for lower electronic states. rev-vdW-DF2's also tested for a magnet, and the other methods have spin only where it found one. Wavenumbers are with the slab held still, so by the reduced mass the stretch of a bond to one of its atoms is too low, by up to about half where that atom is much the lighter. Reactants and products are each at their lowest found, and apart, from runs that aren't among those timed here. For a metal complex that any cycle doses, a whole silane, H2, O2, O3 and N2O, that is only among the forms in which it lands from the gas. Free molecules and solids were relaxed in rev-vdW-DF2 too, in cells and meshes of their own, and each method has one cutoff for them and the slab. Atoms count as bonded within 1.22 times the sum of their covalent radii plus 0.1 Å, and hollows of different stacking aren't told apart.", "search": "The learned potential PET-MAD began 18 scans and 40 guesses with the bonds half made, and refined the lowest, which it also tried at 24 other places. Another learned potential climbed from 32 copies of the lowest tops. DFT tried 4 of the lowest paths, and a lower one may exist. Moves between sites and conformers are taken to be faster than the step. One calculator jumped between all these structures, which is the likely cause of any warning on its trajectory's energy.", "known_errors": ["Against 15 barriers of small molecules on Ru, Rh, Ir and NiAl, derived from measurements (three are those of functionals that match molecular beams, one of them RPBE), the mean absolute error was 0.41 eV (46% of the mean size) in rev-vdW-DF2, 0.50 (55%) in r²SCAN+rVV10, 0.35 (39%) in optB88-vdW and 0.16 (18%) in RPBE. On average rev-vdW-DF2 put the 7 from the gas 0.56 eV (77%) too low, the 5 splittings on the surface 0.29 eV (31%) too low and the 3 recombinations 0.28 eV (22%) too high. In rev-vdW-DF2, 29 differences between them of over 0.2 eV (0.87 on average) were 58% off, and 86% had the right sign. So rev-vdW-DF2 missed our pass mark (0.2 eV and 25%, with differences under 50% off and 85% right in sign). RPBE met it. Trends between faces are barely tested. No measured case had a halogen, a precursor or a large ligand, or was on Mo or a silicide.", "In all 26 whole reactions that were checked against tabulated enthalpies (of metal halides, carbonyls and RuO₄), all four methods put the way from the gaseous precursor to the film too far uphill, by a mean 1.6 to 1.9 eV a molecule (47% to 57% of the mean size). Their spread doesn't show this error, and how it's shared among the steps is unknown.", "A random 162 steps were searched again on PET-MAD alone, about three times as hard and from another seed. In rev-vdW-DF2 its top was over 0.1 eV lower (about 14% of a typical barrier) in 24, and that much higher in 11. Only 10 of the lower ones were converged saddles that lead to the products, and those were at most 0.5 eV lower.", "As a test of the program alone, VASP made r²SCAN+rVV10 single points on the same structures for 1099 steps of smaller fragments without spin. Its barriers differed from our DFT code's by a mean 0.004 eV (0.6% of their mean size), and by at most 0.03."], "outcome": "The top is a saddle that was converged on DFT's forces, with a negative curvature along its mode. DFT relaxations from its two sides gave the structures before and after it. Those could stop at 0.05 eV/Å, so either may be a shelf and no true minimum.", "top_above_the_reactants_eV": {"rev-vdW-DF2": 0.05, "r²SCAN+rVV10": 0.06, "optB88-vdW": 0.07, "RPBE": 0.08, "range": "0.03 eV, of values near zero (0.02 eV without RPBE)"}, "top_above_the_free_molecule_eV": {"rev-vdW-DF2": -1.07, "r²SCAN+rVV10": -1.09, "optB88-vdW": -1.14, "RPBE": 0.67, "range": "1.81 eV, 182% of their mean size (0.07 eV without RPBE)", "signs": "differ, but only by RPBE's"}, "reaction_energy_eV": {"rev-vdW-DF2": -0.36, "r²SCAN+rVV10": -0.34, "optB88-vdW": -0.33, "RPBE": -0.72, "range": "0.39 eV, 89% of their mean size (0.03 eV without RPBE)", "signs": "agree"}, "rates": {"about": "By transition-state theory, at kT/h over the highest in free energy of the top and the two sides, with no tunnelling, diffusion or count of equivalent paths. Where two fragments meet, a constant is per site, and is to be multiplied by both coverages. The adsorbate's atoms vibrate harmonically on a rigid slab, with imaginary modes and those under 50 cm⁻¹ raised to that, which understates the entropy of what is loosely bound.", "°C": [200, 300, 400], "forward": {"rev-vdW-DF2_zero_point_change_to_the_top_eV": -0.02, "rev-vdW-DF2_prefactor_over_the_top_at_300_°C_per_s": "3.6e+12", "log10_rate_constant_per_s": {"rev-vdW-DF2": [12.3, 12.4, 12.4], "r²SCAN+rVV10": [12.2, 12.3, 12.3], "optB88-vdW": [12.0, 12.2, 12.2], "RPBE": [11.9, 12.0, 12.1], "range": [0.4, 0.4, 0.3], "range_without_RPBE": [0.3, 0.2, 0.2]}}, "backward": {"rev-vdW-DF2_zero_point_change_to_the_top_eV": 0.02, "rev-vdW-DF2_prefactor_over_the_top_at_300_°C_per_s": "2.5e+11", "log10_rate_constant_per_s": {"rev-vdW-DF2": [6.9, 7.7, 8.2], "r²SCAN+rVV10": [6.9, 7.7, 8.2], "optB88-vdW": [6.9, 7.7, 8.2], "RPBE": [2.7, 4.2, 5.2], "range": [4.2, 3.5, 3.0], "range_without_RPBE": [0.0, 0.0, 0.0]}}, "from_the_gas": {"about": "Of an ideal gas that is trapped at every collision, and then either leaves or takes this step, on 15 sites a nm².", "collisions_per_site_and_s_at_10_Pa": [5700.0, 5200.0, 4800.0], "log10_chance_per_collision": {"rev-vdW-DF2": [0.0, 0.0, 0.0], "r²SCAN+rVV10": [0.0, 0.0, 0.0], "optB88-vdW": [0.0, 0.0, 0.0], "RPBE": [-14.2, -12.8, -11.8], "range": [14.2, 12.8, 11.8], "range_without_RPBE": [0.0, 0.0, 0.0]}}}, "in_rev-vdW-DF2": {"apart": {"Al(CH3CH(CH2)CH3)3*": "Al to 2 Al; C to 1 Al", "Al(CH3CH(CH2)CH3)2*": "Al to 4 Al and 1 Ti", "CH3CH(CH2)CH3*": "C to 1 Al"}, "along_the_path": {"before": {"eV_against_the_top_on_the_structures_mesh": -0.05, "parting_Al1–C15_Å": 2.17, "bonded": "Al to 2 Al; C to 1 Al"}, "top": {"eV_against_the_top_on_the_structures_mesh": 0.0, "parting_Al1–C15_Å": 2.59, "bonded": "Al to 2 Al and 1 Ti; C to 1 Al"}, "after": {"eV_against_the_top_on_the_structures_mesh": -0.22, "parting_Al1–C15_Å": 3.53, "bonded": "Al to 4 Al and 1 Ti; C to 1 Al"}}, "at_the_top": {"bonds_to_the_slab_Å": {"Al1–Al(s)": [2.72, 3.0], "Al1–Ti(s)": [3.1], "C15–Al(s)": [2.13]}, "own_bonds_Å": {"Al1–C2": 2.02, "C2–C5": 1.54, "C5–C7": 1.53, "C5–C11": 1.53, "C15–C18": 1.54, "C18–C20": 1.53, "C18–C24": 1.53, "Al1–C28": 2.03, "C28–C31": 1.54, "C31–C33": 1.53, "C31–C37": 1.53}, "bader_charge_e": -0.72, "bader_charges_e": {"Al1": 1.59, "C2": -0.65, "C5": 0.07, "C7": 0.02, "C11": 0.02, "C15": -0.76, "C18": 0.09, "C20": 0.01, "C24": 0.02, "C28": -0.66, "C31": 0.09, "C33": 0.03, "C37": 0.02}, "work_function_eV": {"clean": 4.31, "with_it": 4.13}, "d_band_centre_of_the_bonded_atoms_when_clean_eV": 1.23, "largest_move_of_a_slab_atom_Å": 0.25, "wavenumbers_cm-1": "91i 32 37 44 48 57 69 72 88 97 107 114 121 136 146 169 198 211 237 245 246 252 272 288 295 304 339 373 376 385 392 406 411 491 555 583 604 620 656 803 803 816 890 898 901 923 926 930 936 943 944 986 991 996 1033 1045 1052 1138 1143 1145 1147 1153 1158 1182 1194 1199 1281 1290 1297 1305 1308 1319 1339 1344 1346 1358 1360 1363 1371 1374 1383 1417 1428 1429 1434 1434 1437 1441 1443 1445 1450 1451 1455 2752 2827 2835 2861 2864 2894 2904 2905 2915 2916 2920 2927 2933 2942 2945 2961 2966 2980 2981 2982 2983 2988 2990 2991 2997 3001 3013", "structure_Å": "Al1 0.00 0.00 1.85; C2 0.96 -1.38 2.96; H3 0.60 -1.25 4.00; H4 0.61 -2.40 2.67; C5 2.50 -1.40 2.94; H6 2.83 -1.47 1.88; C7 3.10 -0.11 3.52; H8 4.20 -0.11 3.43; H9 2.84 0.00 4.58; H10 2.72 0.79 3.00; C11 3.06 -2.62 3.68; H12 2.67 -3.55 3.25; H13 4.16 -2.65 3.62; H14 2.78 -2.59 4.74; C15 -2.22 -1.27 2.26; H16 -3.10 -1.83 1.87; H17 -1.50 -2.08 2.50; C18 -2.67 -0.59 3.56; H19 -1.80 -0.13 4.05; C20 -3.71 0.51 3.30; H21 -4.60 0.09 2.80; H22 -4.04 0.98 4.24; H23 -3.30 1.31 2.66; C24 -3.24 -1.63 4.53; H25 -2.50 -2.42 4.73; H26 -3.53 -1.17 5.49; H27 -4.13 -2.11 4.10; C28 -0.33 1.84 2.63; H29 0.63 2.36 2.36; H30 -1.10 2.29 1.96; C31 -0.66 2.29 4.07; H32 -1.62 1.85 4.36; C33 0.40 1.84 5.07; H34 1.39 2.25 4.81; H35 0.16 2.18 6.09; H36 0.50 0.74 5.10; C37 -0.82 3.81 4.12; H38 0.11 4.32 3.82; H39 -1.62 4.15 3.43; H40 -1.08 4.16 5.13; Ti(s) 0.38 0.23 -1.22; Al(s) -2.10 -0.62 0.24; Al(s) 0.16 -2.30 -0.08"}}, "notes": ["Whatever has over nine atoms other than H is in a wider cell than the rest. Each energy is taken against its own cell's clean slab.", "In RPBE the reactant lies above the free molecule at this structure, so that method's rates here mean little."], "run_times": ["a search for a fragment's poses with the learned potential PET-MAD (152 atoms): 2,064 s on 16 vCPUs (AMD EPYC).", "a search for a step's saddles with the learned potential PET-MAD (152 atoms): 1,806 s on 16 vCPUs (AMD EPYC).", "rev-vdW-DF2 search for a saddle and its ends in our DFT code, with the learned potential PET-MAD choosing the steps, 2 runs (152 atoms): 1,758 to 1,980 s each on 16 vCPUs (Intel Xeon).", "rev-vdW-DF2 relaxation of a slab in our DFT code (112 atoms): 39 s on 16 vCPUs (AMD EPYC).", "rev-vdW-DF2 single point on a slab in our DFT code, with a search for lower electronic states, 3 runs (112 to 152 atoms): 21 to 294 s each on 16 vCPUs (AMD EPYC).", "r²SCAN+rVV10 single point on a slab in our DFT code, with a search for lower electronic states, 2 runs (112 to 152 atoms): 121 to 248 s each on 16 vCPUs (AMD EPYC, Intel Xeon).", "optB88-vdW single point on a slab in our DFT code, with a search for lower electronic states, 2 runs (112 to 152 atoms): 41 to 42 s each on 16 vCPUs (AMD EPYC).", "RPBE single point on a slab in our DFT code, with a search for lower electronic states, 2 runs (112 to 152 atoms): 27 to 44 s each on 16 vCPUs (AMD EPYC, Intel Xeon).", "searches for saddles and their ends with a learned potential, and not DFT (152 atoms): 24 s on one shared H100.", "rev-vdW-DF2 force constants of an adsorbate by finite differences in our DFT code, 7 runs (152 atoms): 589 to 2,862 s each on 16 vCPUs (AMD EPYC, Intel Xeon)."]}